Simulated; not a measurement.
{"formula": "Ba6Sr7", "space_group": "R-3m", "property": "magnetic ground state among collinear orders", "method": {"name": "r²SCAN", "program": "dft", "known_error": "On metals with no moment on V to Ni or in an f shell in our tests, it told rightly whether a magnet has a net moment or is an antiferromagnet in 4 of 7, gave moments to 7 of 18 that have no magnetic order, and made weak magnets' moments several times too large. Its competing phases and elements may have used any of our builds. Put on one zero, their energies agreed within 0.13 meV per atom in nine of ten, but about one magnetic run in fifty ended in another state."}, "notes": ["The moments are spins alone, and a site's is that within a sphere whose radius is about 0.4 of its atom's shortest bond.", "A label such as Ba1 counts that element's sites, in the structure's order.", "The polarisation is averaged over about 0.1 eV."], "caution": "Some of these results are doubtful; see the notes after them.", "structure": {"cell": {"a": 8.176, "c": 43.765}, "sites": [["Ba", "6c", 0, 0, 0.1678], ["Ba", "6c", 0, 0, 0.3504], ["Ba", "6c", 0, 0, 0.4534], ["Sr", "3a", 0, 0, 0], ["Sr", "18h", 0.166, 0.834, 0.7437]], "relaxed_in": "r²SCAN", "starting_structure": "a calculated one from the Alexandria database"}, "values": {"magnetic_order": "ferromagnetic", "kind_of_order_is_decided_in_this_method": false, "net_moment_μB_per_formula_unit": 0.84, "magnetisation_T": 0.012, "site_moments_μB": {"Ba1": [0.1, 0.02], "Ba2": [0.07, -0.07], "Ba3": [0.18, 0.03]}, "spin_polarisation_at_fermi_level_percent": 8, "list_of_orders_from_another_structure_or_filling": [{"order": "weak moments", "energy_meV_per_magnetic_atom": -14.7}, {"order": "parallel spins", "energy_meV_per_magnetic_atom": -14.3}, {"order": "parallel spins (0.1 μB on Ba)", "energy_meV_per_magnetic_atom": 0}, {"order": "parallel spins (0.1 μB on Ba) with another filling of the orbitals", "energy_meV_per_magnetic_atom": 26}]}, "ground_state": {"method": "r²SCAN", "program": "dft", "energy_above_hull_meV_per_atom": 20}, "notes_on_the_results": {"notes": ["By their coarse meshes of k-points, the list's energies can be several meV off.", "The runs in the list of orders had another structure, spin state or filling of the orbitals than the ground state, so their energies don't measure the coupling of its spins.", "The magnetic order is undecided, since no other order was obtained on this structure. The values are for the one that reached it. DFT often gives a metal weak moments that the real one lacks, so this one's may not be real.", "This is the lowest state found from 18 collinear starts. The list's distances and energies, per magnetic atom, are from rougher runs with fewer k-points, on the structure to which parallel spins first relaxed. With the two compared states relaxed and with the full k-points, none of them lies lower. The list leaves out further states, from +15.5 up. The atoms that count as magnetic here are 1/3 of the Ba.", "Parallel spins gain 24 meV per magnetic atom by a distortion that changes the crystal's symmetry, to which an opposed start led. No other order was obtained there, so none is compared with it.", "A distortion to a lower symmetry shifts atoms by up to 0.10 Å, which is averaged out in the structure that is given."]}}